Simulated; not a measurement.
{"property": "core-level binding energies and their shifts (XPS)", "surface": "bare Co(0001)", "species": "SiBr4 (silicon tetrabromide), after a reaction on the surface. It is split into BrSi (bonded to the surface's Co) and 3 × Br (bonded to the surface's Co). Within the adsorbate 3 Br–Si bonds opened.", "structure_from": "r²SCAN+rVV10 in our DFT code relaxed it, after a search with a learned potential. That search was for the whole adsorbate and met this product on the way, so other products may lie lower, and the barrier to it wasn't calculated. In that functional it lies at -4.46 eV from the clean slab and the free adsorbate.", "series": ["Core levels of the products of the adsorption of the compounds SiX4 on bare Co(0001), changing the ligands", "Core levels of the products of the adsorption of the compounds MBr4 on bare Co(0001), changing the central atom M", "Core levels of the products of the adsorption of SiBr4 on the close-packed faces of bare metals, changing the metal", "Core levels of the products of the adsorption of SiBr4 on the metals, nitrides and oxides that meet in selective deposition, changing the surface"], "slab": "The slab was cut from the bulk crystal, with 4 atomic layers. The lowest 2 are held at the bulk's places. Here its cell has 64 Co, Si and 4 Br in all, on 0.84 nm², which makes 1.19 of the added species per nm².", "definition": "A binding energy is the energy that takes one electron out of that atom's core shell, with the other electrons relaxed and the nuclei held, as in the main line of an X-ray photoelectron spectrum (XPS). It counts from the Fermi level. For a shift from a gas, the clean face's work function is added. A shift is this line less the other, so that a positive one is a higher binding energy. Its initial-state part is the change in the depth of the shell's Kohn–Sham level without a hole, and its final-state part is the rest, which is negative where the hole is better screened. Satellites, multiplets and vibrations are left out.", "method": "Plane-wave PAW DFT in VASP 6.6.1, in r²SCAN, RPBE and PBEsol, all on that one structure, with a cutoff of 450 eV, real-space projectors, Gaussian smearing of 0.15 eV, a shifted 3×3 mesh, and the Coulomb kernel cut off across the vacuum. The PAW files are Co, Si_GW and Br_GW. Each energy is the difference of two self-consistent total energies, with and without the hole (ΔSCF). The hole is spherical and has no spin, and the rest of the core is frozen. The runs are spin-polarised, with a free moment. The electron goes to the Fermi level. Our own classical correction, for a charge and its mirror image with the calculated dipole, takes out the repulsion of the hole's periodic images. Charges are Bader's, from critic2, and count the hole's own. They're only a rough guide to a shift, since a hole makes its atom's basin swell, and the border between two atoms of one element moves easily. So a species' gain of Bader electrons overstates what the hole draws from the slab, most of all where its atom is bonded to the surface. A bond here is a distance within about 0.4 Å of the sum of two covalent radii.", "scale": "The calculation gives only differences, so each functional is made to match one measured line of each element, which no shift depends on: Si 2p3/2 at 107.1 eV in SiH4 gas (our estimate from the 107.3 eV that Ozaki et al., 2016 give for Si 2p, which we take for the doublet's centre); Br 3d5/2 at 77.36 eV in HBr gas (as given by Beach, 1985); Co 2p3/2 at 778.06 eV from the Fermi level in CoTe₂ (as given by Shelke et al., 2025).", "known_errors": "Our lab check was on faces of metals, clean and with atoms or small molecules. r²SCAN missed 19 measured shifts of the substrate's own top atoms by 0.07 eV on average, or 20% of their mean size (RPBE by 0.06 eV and PBEsol by 0.06 eV), and by 0.1 at most, and had the right sign in 15 of the 15 of 0.2 eV or more. It missed 34 binding energies by 0.20 eV on average, or 0.05% (RPBE by 0.26 eV and PBEsol by 0.27 eV), and by 0.7 at most. In a change of those from one species or surface to another it missed by 0.29 eV, or 23% of the changes' mean size. That met our own marks. It had no case like this one, with such a species on this sort of substrate, so these values' errors may be larger. The scale of Co is set in a metallic crystal, and carries over to other materials less well. On such scales r²SCAN's binding energies of gases were off from measurements by -0.1 to +0.1 eV for Sn, -1.2 to -0.3 eV for Ti, -1.1 to -0.3 eV for Cr, +0.3 to +0.4 eV for Fe and +0.2 to +0.9 eV for Co (at most 0.3%), and no other element was tested. A distance between such a line and another element's has that error too, and shifts between like compounds should be surer. On the molecules by which we chose the PAW files, r²SCAN's shifts differed on average from those of all-electron PySCF, whose whole core relaxes, by 0.18 eV for Si (7%; 6 molecules; 0.11 eV in the final-state part alone), 0.08 eV for Br (3%; 4 molecules; 0.01 eV in the final-state part alone) and 0.04 eV for Co (5%; 2 molecules; 0.17 eV in the final-state part alone). In tests on Al, Cu or Ru, a line moved by 0.02 eV on average and 0.07 at most with the holes twice as far apart, at the same coverage (6 holes, in PBEsol); by 0.01 eV on average and 0.02 at most with a finer k-mesh (6 holes, in PBEsol); by 0.04 eV on average and 0.14 at most with a cutoff of 600 eV and exact projectors (6 holes, in r²SCAN). At the top of a tall species the holes' distance moved one by 0.11 eV. No thicker slab of a metal was tested. No shift of a surface species from a free molecule was checked against measurements, and such a one also has the error of the face's vacuum level. The lines are for this coverage, and include the field of the species in the other cells. In three PBEsol tests outside metals, a quarter of the coverage moved a line by 0.14 to 0.37 eV, or 14 to 27% of the species' change to the vacuum level. A line also depends on its structure: bonds 0.02 Å shorter moved one molecule's Hf 4f by 0.22 eV.", "substrate": {"about": "Its own lines are of a hole in a supercell of 36 atoms of the bulk crystal, at the slab's calculated lattice. The scales' crystals have lattices of their own, so even a pure metal's line can differ a little from the one that sets its scale.", "binding_energy_eV": {"Co 2p3/2": {"r²SCAN": 778.42, "RPBE": 778.29, "PBEsol": 778.35}}, "clean_face's_work_function_eV": {"r²SCAN": 5.01, "RPBE": 4.78, "PBEsol": 5.1}, "work_function_with_the_species_in_r²SCAN_eV": 4.85}, "lines": [{"line": "Si 2p3/2", "atom": "Si1", "which_is": "Si in BrSi, bonded to Br, and to 4 Co of the surface", "atoms_like_it_with_itself": 1, "bond_lengths_ang": {"Br": [2.2], "surface Co": [2.17, 2.18, 2.49, 2.63]}, "height_over_the_clean_face's_outermost_heavy_atom_ang": 1.7, "binding_energy_eV": {"r²SCAN": 99.5, "RPBE": 99.61, "PBEsol": 99.76}, "shifts": [{"from": "free SiBr4's Si bonded to 4 Br", "eV": {"r²SCAN": -5.14, "RPBE": -4.93, "PBEsol": -4.61}, "initial-state_part_in_r²SCAN_eV": -1.92, "final-state_part_in_r²SCAN_eV": -3.22}], "in_r²SCAN": {"bader_charge_without_and_with_the_hole_e": [0.91, -0.02], "species'_gain_of_bader_electrons_with_the_hole": 1.6, "correction_for_the_hole's_images_already_included_eV": 0.0}}, {"line": "Br 3d5/2", "atom": "Br2", "which_is": "Br, bonded to 3 Co of the surface", "atoms_like_it_with_itself": 3, "bond_lengths_ang": {"surface Co": [2.47, 2.48, 2.49]}, "height_over_the_clean_face's_outermost_heavy_atom_ang": 2.0, "binding_energy_eV": {"r²SCAN": 68.96, "RPBE": 69.01, "PBEsol": 68.99}, "shifts": [{"from": "free SiBr4's Br bonded to Si", "eV": {"r²SCAN": -2.57, "RPBE": -2.65, "PBEsol": -2.43}, "initial-state_part_in_r²SCAN_eV": 0.28, "final-state_part_in_r²SCAN_eV": -2.85}], "in_r²SCAN": {"bader_charge_without_and_with_the_hole_e": [-0.44, 0.02], "species'_gain_of_bader_electrons_with_the_hole": 0.65, "correction_for_the_hole's_images_already_included_eV": -0.01}}, {"line": "Br 3d5/2", "atom": "Br3", "which_is": "Br in BrSi, bonded to Si", "atoms_like_it_with_itself": 1, "bond_lengths_ang": {"Si": [2.2]}, "height_over_the_clean_face's_outermost_heavy_atom_ang": 3.9, "binding_energy_eV": {"r²SCAN": 69.33, "RPBE": 69.4, "PBEsol": 69.36}, "shifts": [{"from": "free SiBr4's Br bonded to Si", "eV": {"r²SCAN": -2.2, "RPBE": -2.26, "PBEsol": -2.06}, "initial-state_part_in_r²SCAN_eV": 0.17, "final-state_part_in_r²SCAN_eV": -2.37}], "in_r²SCAN": {"bader_charge_without_and_with_the_hole_e": [-0.65, -0.04], "species'_gain_of_bader_electrons_with_the_hole": 0.96, "correction_for_the_hole's_images_already_included_eV": -0.08}}, {"line": "Co 2p3/2", "atom": "Co4", "which_is": "surface Co bonded to 9 Co, and to Si and Br of the species", "atoms_like_it_with_itself": 1, "bond_lengths_ang": {"Co": "2.44 to 2.58", "species Si": [2.49], "species Br": [2.52]}, "height_over_the_clean_face's_outermost_heavy_atom_ang": 0.2, "doubt": "The atom has a moment, so its measured line is split by the hole's spin, and this is only about the mean of those parts.", "binding_energy_eV": {"r²SCAN": 778.28, "RPBE": 778.06, "PBEsol": 778.1}, "shifts": [{"from": "the substrate's own line", "eV": {"r²SCAN": -0.14, "RPBE": -0.23, "PBEsol": -0.25}, "initial-state_part_in_r²SCAN_eV": -0.13, "final-state_part_in_r²SCAN_eV": -0.01}], "in_r²SCAN": {"bader_charge_without_and_with_the_hole_e": [0.12, 0.0], "moment_without_and_with_the_hole_muB": [1.81, 0.42], "correction_for_the_hole's_images_already_included_eV": 0.0}}, {"line": "Co 2p3/2", "atom": "Co5", "which_is": "surface Co bonded to 9 Co, and to Br of the species", "atoms_like_it_with_itself": 8, "bond_lengths_ang": {"Co": "2.41 to 2.49", "species Br": [2.45]}, "height_over_the_clean_face's_outermost_heavy_atom_ang": 0.0, "doubt": "The atom has a moment, so its measured line is split by the hole's spin, and this is only about the mean of those parts.", "binding_energy_eV": {"r²SCAN": 778.27, "RPBE": 778.1, "PBEsol": 778.16}, "shifts": [{"from": "the substrate's own line", "eV": {"r²SCAN": -0.15, "RPBE": -0.19, "PBEsol": -0.19}, "initial-state_part_in_r²SCAN_eV": -0.15, "final-state_part_in_r²SCAN_eV": 0.0}], "in_r²SCAN": {"bader_charge_without_and_with_the_hole_e": [0.09, -0.02], "moment_without_and_with_the_hole_muB": [1.84, 0.51], "range_of_the_like_atoms'_initial-state_shifts_from_this_one_eV": [-0.03, 0.04], "correction_for_the_hole's_images_already_included_eV": 0.0}}, {"line": "Co 2p3/2", "atom": "Co6", "which_is": "surface Co bonded to 9 Co, and to Si of the species", "atoms_like_it_with_itself": 3, "bond_lengths_ang": {"Co": "2.35 to 2.63", "species Si": [2.17]}, "height_over_the_clean_face's_outermost_heavy_atom_ang": -0.1, "doubt": "The atom has a moment, so its measured line is split by the hole's spin, and this is only about the mean of those parts.", "binding_energy_eV": {"r²SCAN": 778.42, "RPBE": 778.27, "PBEsol": 778.3}, "shifts": [{"from": "the substrate's own line", "eV": {"r²SCAN": 0.0, "RPBE": -0.02, "PBEsol": -0.05}, "initial-state_part_in_r²SCAN_eV": -0.1, "final-state_part_in_r²SCAN_eV": 0.1}], "in_r²SCAN": {"bader_charge_without_and_with_the_hole_e": [-0.25, -0.28], "moment_without_and_with_the_hole_muB": [1.53, 0.32], "range_of_the_like_atoms'_initial-state_shifts_from_this_one_eV": [0.0, 0.05], "correction_for_the_hole's_images_already_included_eV": 0.0}}], "agreement_of_the_functionals": {"shifts_whose_sign_they_agree_on": 5, "shifts_whose_sign_they_disagree_on": 0, "other_shifts_within_0.1_eV_of_zero_in_one_or_more": 1, "their_mean_span": "0.19 eV, or 11% of the shifts' mean size"}, "clean_face's_top_atoms'_binding_energies_in_r²SCAN_eV": ["Co bonded to 9 Co, 0.0 Å deep: 778.28", "Co bonded to 12 Co, 1.9 Å deep: 778.47"], "structure": {"about": "In Å, with z along the outward normal. The atoms with lines are numbered, and the rest of the species and the slab's nearest atoms follow.", "cell_ang": [[9.853, 0.0, 0.0], [-4.927, 8.533, 0.0], [0.0, 0.0, 20.0]], "atoms": ["Si1 0.00 0.00 0.00", "Br2 3.13 3.86 0.38", "Br3 0.09 0.01 2.20", "Co4 -1.75 0.98 -1.47", "Co5 -1.88 5.32 -1.64", "Co6 0.67 1.11 -1.74", "Br -0.65 4.69 0.39", "Br -3.23 1.78 0.40", "Co -0.64 -1.18 -1.72", "Co 1.85 1.77 -3.65", "Co 1.85 3.14 -1.63", "Co -0.66 1.76 -3.60", "Co 0.61 -0.39 -3.62", "Co 3.07 1.01 -1.72", "Co -3.08 6.03 -3.60", "Co -1.86 3.89 -3.58", "Co -0.62 6.01 -3.60", "Co -4.30 5.32 -1.73", "Co -0.60 3.19 -1.62", "Co -4.33 1.00 -1.64", "Co 1.79 -1.08 -1.59", "Co -3.10 3.18 -1.64", "Co 0.59 5.34 -1.65", "Co 4.33 3.16 -1.66", "Co -0.64 7.47 -1.72", "Co 3.07 5.33 -1.62", "Co -3.08 -1.11 -1.73", "Co -1.86 -0.35 -3.61", "Co -3.08 1.74 -3.55", "Co 0.61 3.88 -3.57", "Co 3.05 -0.38 -3.61", "Co -4.31 3.87 -3.61"]}, "run_times": ["the ground state of a slab in VASP, in PBEsol and then RPBE and then r²SCAN (69 atoms): 4,903 s on 16 vCPUs (Intel Xeon).", "a core hole of a slab in VASP, in PBEsol and then RPBE and then r²SCAN, 6 runs (69 atoms): 3,407 to 4,877 s each on 16 vCPUs (AMD EPYC, Intel Xeon)."]}